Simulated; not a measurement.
{"formula": "KBS2", "space_group": "R-3c", "property": "refractive index and optical absorption", "method": {"name": "r²SCAN by independent particles, moved to HSE06's gap, without excitons, local fields, phonons or spin–orbit coupling", "program": "dft", "known_error": "In our tests on 54 crystals with direct gaps over 1.2 eV, it missed the refractive index measured below the gap by 3% on average, while Abbe numbers were about a quarter too high, and absorption near the edge was often only half the measured."}, "notes": ["Local fields, which are strong in a molecule or a molecular ion, would lower the index most along its bonds, and can halve the birefringence.", "The onsets share the error of HSE06's gap. In our tests on 150 semiconductors to which it gave 1 to 4 eV, HSE06 missed the measured gap by 0.3 eV on average, and was up to about 1 eV too narrow in ionic ones.", "The remaining notes are on the crystal's structure and ground state.", "The gap in r²SCAN is typically 20 to 30% too narrow, by our tests."], "structure": {"cell": {"a": 15.622, "c": 8.484}, "sites": [["K", "18e", 0.4509, 0, 0.25], ["B", "18e", 0.1152, 0, 0.25], ["S", "18e", 0.2285, 0, 0.25], ["S", "18e", 0.8806, 0, 0.25]], "relaxed_in": "r²SCAN", "starting_structure": "a measured one from the Crystallography Open Database"}, "values": {"refractive_index_at_long_wavelengths": 1.91, "electronic_permittivity": 3.65, "refractive_index_at_589_nm": 1.98, "refractive_index_at_589_nm_by_polarisation": {"across c": 2.1, "along c": 1.7}, "birefringence_at_long_wavelengths": 0.345, "birefringence_at_589_nm": 0.402, "abbe_number": 18, "onset_of_direct_absorption_at_1_per_μm_eV": 4.01, "onset_above_band_gap_eV": 0.25, "onset_of_direct_absorption_at_10_per_μm_eV": 4.3, "direct_absorption_at_589_nm_per_μm": 0, "efficiency_of_an_ideal_solar_cell_0.5_μm_thick_by_direct_absorption_percent": 0.1}, "ground_state": {"method": "r²SCAN", "program": "dft", "energy_above_hull_meV_per_atom": 0, "magnetic_order": "none"}, "notes_on_the_results": {"notes": ["Every transition is moved up by 0.70 eV, which makes the least direct gap 3.77 eV, as in HSE06. That is also its band gap, to within 0.02 eV.", "The transition across r²SCAN's least direct gap, at Γ, is weak: its Kane energy 2|p|²/m is 0.10 eV, as a mean over polarisations (0.14 across c and 0.00 along c). That is summed over the 2 transitions within about 0.03 eV of the lowest. The first transition at that point whose mean Kane energy is 1 eV or more lies 0.48 eV higher.", "Some polarisation reaches 1 per μm at 3.99 eV, and at 4.28 eV all of them do, a spread of 0.30 eV. By axis, it is first reached at 3.99 eV across c and 4.28 eV along c.", "Up to 11 eV, the mean ε₂, smoothed, has peaks of 5.8 at 4.7 eV, 3.3 at 7.0 eV, 5.7 at 8.1 eV and 5.1 at 9.6 eV."]}, "run_times": {"this_property": ["HSE06 single point with band energies (24 atoms, 3×3×3 k-mesh, bands at 4 k-points): 42 s on 16 vCPUs (AMD EPYC).", "r²SCAN single point with independent-particle optics, 2 runs (24 atoms, 32 k-points): 36 s (1 k-point for the optics, 48 empty bands) and 8.5 min (109 empty bands) on 4 vCPUs (AMD EPYC).", "Together these used 48 vCPU-minutes."]}}